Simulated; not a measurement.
{"formula": "Ti2InC", "space_group": "P6_3/mmc", "property": "the optical frequencies, with the atoms that move in each", "method": {"name": "lattice dynamics at Γ, starting from the crystal as relaxed in BEEF-vdW", "program": "VASP 6.6.1", "run_in": "BEEF-vdW", "as_run": ["VASP calculated the vibrations at Γ from displacements in BEEF-vdW, for the relaxed crystal."], "in_general": "The harmonic frequencies at the zone centre of the primitive cell are calculated in the ground state's own method and magnetic order, for a metal or an insulator. They leave out the longitudinal shift, anharmonicity and the rest of the zone, so they can't show that a crystal is stable. Against 15 or more crystals' measurements, r²SCAN's and HSE06's highest frequency was typically 2 or 3% off, more if soft. Our DFT code gives the force constants, or VASP the forces on displaced atoms, from which our own scripts take them. The scripts impose the crystal's symmetry and the acoustic sum rule, and find the modes."}, "notes": ["VASP calculated the vibrations at Γ from displacements in BEEF-vdW, for the relaxed crystal."], "structure": {"cell": {"a": 3.147, "c": 14.225}, "sites": [["Ti", "4f", "1/3", "2/3", 0.5781], ["In", "2c", "1/3", "2/3", 0.25], ["C", "2a", 0, 0, 0]], "relaxed_in": "BEEF-vdW", "starting_structure": "a calculated one from the Materials Project"}, "values": {"lowest_optical_vibration_at_Γ_in_cm⁻¹": 64, "highest_vibration_at_Γ_without_the_longitudinal_shift_in_cm⁻¹": 619}, "notes_on_the_results": {"notes": ["Optical vibrations at Γ in cm⁻¹, each with the element that has the largest share of its kinetic energy: 64 (×2, 100% In), 83 (×2, 89% Ti), 95 (×2, 48% In), 123 (98% In), 141 (90% Ti), 191 (48% In), 255 (×2, 100% Ti), 258 (×2, 100% Ti), 359 (100% Ti), 367 (98% Ti), 563 (89% C), 572 (90% C), 618 (×2, 89% C), 619 (×2, 89% C).", "Each element's frequency in cm⁻¹, if one of its atoms moved in every primitive cell, all in step, with the other atoms held, as a root mean square over sites and directions: Ti 260, In 94 and C 570. That leaves out the forces between an atom and its own copies, the nearest 3.1 Å away, so an atom that moved alone could be far faster. The root mean square of all the frequencies at Γ, with the three acoustic ones as zero, is 342 cm⁻¹."]}, "run_times": {"this_calculation": ["VASP, BEEF-vdW forces in one displaced cell for Γ phonons, 5 runs (8 atoms, 1,024 k-points): 5.0 to 13 min each on 16 vCPUs, summing to 44 min."]}}